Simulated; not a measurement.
{"title": "On amorphous AlOF, BCl₃ hands one Cl to one Al atom, and leaves with one of the surface's halogen atoms", "sort": "barrier of a ligand exchange", "process": "A model of a step in thermal atomic layer etching. Materials and reagents are varied systematically, so this pair needn't be a known or workable etch.", "equation": "F* + BCl₃ → Cl* + BFCl₂", "notation": "A star marks what is bound to the surface. Each gas is the one written molecule, though some would condense or form dimers, as those of Al and Ga do strongly.", "surface": "amorphous AlOF. The reacting atom is one of the top Al atoms, chosen for its bonds to F. It starts with 4 F and 2 O as neighbours, of which 1 F is terminal. Only paths that hand the ligand to that atom were searched. A deeper search found a form 0.21 eV lower in r²SCAN+rVV10, from which no path was sought.", "series": [{"series": "On fluorides and fluorinated surfaces, BCl₃ hands one Cl to a metal atom, and leaves with one of the surface's halogen atoms", "what_changes": "the surface", "here": "amorphous AlOF"}, {"series": "On amorphous AlOF, a reagent hands one Cl to one Al atom, and leaves with one of the surface's halogen atoms", "what_changes": "the reagent", "here": "BCl₃"}, {"series": "On amorphous AlOF, MCl₃ hands one Cl to one Al atom, and leaves with one of the surface's halogen atoms", "what_changes": "the central atom M", "here": "B"}, {"series": "On amorphous AlOF, BL₃ hands one L to one Al atom, and leaves with one of the surface's halogen atoms", "what_changes": "the ligand L", "here": "Cl"}], "method": {"slab": "The slab is the lowest of 16 melts that were quenched within about 25 ps by the learned potential PET-MAD with D3(BJ). Both its sides were relaxed in r²SCAN+rVV10 before its lowest atoms were held. For this record DFT relaxed all but the 50 held atoms of the slab's 108 (Al₃₆O₃₆F₃₆), in a periodic cell of 11.80 by 11.80 Å at 90° (1.39 nm²) that is 25 Å high.", "dft": "Plane-wave PAW DFT, with a cutoff of 570 eV (around which the plane waves fade out), the Γ point alone, Gaussian smearing of 0.02 eV and a dipole correction. Each gas is one molecule in a box, at the same cutoff. Structures were converged on r²SCAN+rVV10's own forces, to 0.03 eV/Å unless a doubt says otherwise, by our optimiser, in which a learned potential only chooses the next point. Each energy is then a single point with a search for lower electronic states, magnetic ones included. The values in HSE06-D3(BJ), rev-vdW-DF2, RPBE and ωB97M-V are such single points on r²SCAN+rVV10's structures, and not those methods' own minima or saddles. RPBE has no dispersion term, so can put a state that dispersion binds, as it does a large adsorbed molecule, far too high.", "search": "Paths were searched with the potential PET-MAD (PET-MAD-S 1.6, learned from r²SCAN without spin), with D3(BJ) added. From 45 choices of reacting atoms it relaxed 200 poses with the bonds half made, tried to climb from 32 of them to saddles, and drove the bonds from 20 other starts, and found 42 paths, repeats included. The choices were of these sorts: B goes to a terminal F of the same Al atom; B goes to a bridging F of the same Al atom; B goes to a terminal F that isn't bonded to that Al atom; B goes to a bridging F that isn't bonded to that Al atom. 4 of the lowest paths were then tried in DFT. The record gives one that runs downhill from the gas if there is one, and otherwise the lowest, preferring those without side reactions. Each saddle has a negative curvature in DFT, and was followed down on both sides. A lower path, or another reaction altogether, may exist. Any barrier between the gas and the path's start wasn't searched for in DFT. Where a path's products lie above its saddle, it was ranked mostly by their energy in the potential. The potential also searched for deeper bound states, from about 30 starts in which the ligand had already passed. In r²SCAN+rVV10, none had a rise to the products over 0.1 eV above the path's largest. DFT relaxed the adsorbed complex from a given start, which was adapted from a like gas's structure on this face.", "zero_point_terms": "They are harmonic, from the vibrations of 12 atoms at and around the reacting bonds, with all the others held.", "warnings": "The optimiser's points go through the program's interface for dynamics, which can warn of a trajectory's energy whenever the search jumps to an unrelated structure. A real change of electronic state at a given structure shows against its single point, and is then listed as a doubt."}, "known_errors": ["This sort missed our check against the temperatures at which chlorosilanes begin to exchange Cl for F on fluoride powders, which tests only an order. Over 14 cases, the path's highest point over the free reagent in r²SCAN+rVV10 put 16 of 22 like pairs (73%) in the measured order, where the mark was 75% and chance gives 50%. No other reagent or sort of surface was tested. Si(CH₃)₄, which doesn't react, lay above SiCl₄ on 5 of the 5 fluorides that have both values, where the mark was 5 of 6. No single step's measured barrier was found.", "A search with twice the effort and another seed led DFT to a highest saddle or a product over 0.1 eV lower in 8 of 28 repeated cases (by up to 1.19 eV), and to another sort of outcome in 3. On bare oxides alone, it found a lower one in 4 of 7. A finer k-mesh changed 14 cases' energies by 0.003 eV on average (0.4% of their mean size), and by at most 0.01.", "Molecules and crystals passed our check of the changes between like cases, against measured or tabulated enthalpies, which include the vibrations that these energies lack. r²SCAN+rVV10's mean errors, with their shares of the enthalpies' mean size, were 0.17 eV (5%) for 19 sublimations of halides, 0.10 eV (9%) for 13 gaseous dimers and adducts, 0.31 eV (33%) for 9 gas reactions that each exchange two to four F for Cl (half of it from InF₃ alone) and 0.33 eV (35%) for 4 reactions that form gaseous acetylacetonates. In the first two groups its values mostly lie above the enthalpies. On r²SCAN+rVV10's structures the four shares were 4, 8, 50 and 52% in HSE06-D3(BJ); 11, 10, 39 and 46% in rev-vdW-DF2; 43, 42, 41 and 53% in RPBE; 4, 5, 35 and 24% in ωB97M-V.", "Energies are electronic ones, extrapolated to no smearing, with no zero-point, thermal or entropy terms and no spin–orbit coupling. They hold for this slab and coverage, and the slab's size wasn't varied for this case."], "doubts": ["An amorphous surface has many unlike sites, and this is one site of one small model.", "Some of these results are doubtful; see the notes after them."], "reacting_bonds": {"site_and_mechanism": "B goes to a bridging F of the same Al atom", "bonds_to_form": ["Cl112–Al1", "B109–F57"], "bonds_to_break": ["B109–Cl112"], "bonds_free_to_break_or_stay": ["F57–Al1"]}, "outcome": "Two saddles were found on the path.", "values": [{"quantity": "barrier", "definition": "The energy of saddle 1 less that of the adsorbed complex. It's the path's largest rise from a minimum to a later saddle. The path itself starts 0.70 eV above the latter, and no barrier between those two was calculated. Each method takes its own largest such value, among the sound states that it calculated, so in RPBE it's from the adsorbed complex to saddle 2.", "eV": {"r²SCAN+rVV10": 0.99, "HSE06-D3(BJ)": 1.01, "rev-vdW-DF2": 0.91, "RPBE": 0.85, "ωB97M-V": 0.96}, "agreement": "The slab's 4 methods with dispersion span 0.10 eV, or 10% of r²SCAN+rVV10's value.", "zero_point_term_to_add_eV": {"r²SCAN+rVV10": -0.04}}, {"quantity": "saddle's energy from the gas", "definition": "The energy of saddle 1 less that of the reactants apart. It's negative where the saddle lies below the gas's level. Each method takes its own largest such value, among the sound states that it calculated, so in RPBE it's from the reactants apart to saddle 2.", "eV": {"r²SCAN+rVV10": -0.11, "HSE06-D3(BJ)": -0.11, "rev-vdW-DF2": 0.02, "RPBE": 0.96, "ωB97M-V": -0.16}, "agreement": "The slab's 4 methods with dispersion lie on both sides of zero, and span 0.18 eV, or 164% of r²SCAN+rVV10's value. RPBE, without dispersion, has the opposite sign to r²SCAN+rVV10.", "zero_point_term_to_add_eV": {"r²SCAN+rVV10": -0.01}}, {"quantity": "reverse barrier", "definition": "The energy of saddle 1 less that of the path's end. It's the largest such rise on the way back from the path's end. Each method takes its own largest such value, among the sound states that it calculated, so in RPBE it's from the path's end to saddle 2.", "eV": {"r²SCAN+rVV10": 0.83, "HSE06-D3(BJ)": 0.83, "rev-vdW-DF2": 0.77, "RPBE": 0.93, "ωB97M-V": 0.82}, "agreement": "The slab's 4 methods with dispersion span 0.06 eV, or 7% of r²SCAN+rVV10's value.", "zero_point_term_to_add_eV": {"r²SCAN+rVV10": -0.03}}, {"quantity": "largest rise", "definition": "Each method's own largest rise from one state to a later one, between the reactants and the products, among the states that it calculated. In r²SCAN+rVV10 it's from the adsorbed complex to saddle 1.", "eV": {"r²SCAN+rVV10": 0.99, "HSE06-D3(BJ)": 1.01, "rev-vdW-DF2": 0.91, "RPBE": 0.96, "ωB97M-V": 0.96}, "agreement": "The slab's 4 methods with dispersion span 0.10 eV, or 10% of r²SCAN+rVV10's value.", "zero_point_term_to_add_eV": {"r²SCAN+rVV10": -0.04}}, {"quantity": "adsorption energy", "definition": "The energy of the adsorbed complex less that of the reactants apart. It's negative where the gas binds. That state is a chemically bound adduct, with B109–O104 formed. The whole face wasn't searched.", "eV": {"r²SCAN+rVV10": -1.1, "HSE06-D3(BJ)": -1.13, "rev-vdW-DF2": -0.89, "RPBE": 0.11, "ωB97M-V": -1.12}, "agreement": "The slab's 4 methods with dispersion agree on the sign, and span 0.24 eV, or 22% of r²SCAN+rVV10's value. RPBE, without dispersion, has the opposite sign to r²SCAN+rVV10.", "zero_point_term_to_add_eV": {"r²SCAN+rVV10": 0.04}}, {"quantity": "reaction energy", "definition": "The energy of the products apart less that of the reactants apart. It's negative where the step releases energy. The surface after was relaxed from this path's end, and may not be in its lowest form.", "eV": {"r²SCAN+rVV10": -0.27, "HSE06-D3(BJ)": -0.35, "rev-vdW-DF2": -0.23, "RPBE": -0.11, "ωB97M-V": -0.33}, "agreement": "The slab's 4 methods with dispersion agree on the sign, and span 0.12 eV, or 44% of r²SCAN+rVV10's value. RPBE, without dispersion, has the same sign as r²SCAN+rVV10.", "zero_point_term_to_add_eV": {"r²SCAN+rVV10": 0.01}}, {"quantity": "reaction energy before anything leaves", "definition": "The energy of the path's end less that of the reactants apart.", "eV": {"r²SCAN+rVV10": -0.94, "HSE06-D3(BJ)": -0.95, "rev-vdW-DF2": -0.75, "RPBE": 0.03, "ωB97M-V": -0.99}, "agreement": "The slab's 4 methods with dispersion agree on the sign, and span 0.24 eV, or 26% of r²SCAN+rVV10's value.", "zero_point_term_to_add_eV": {"r²SCAN+rVV10": 0.03}}, {"quantity": "desorption energy of what leaves", "definition": "The energy of the products apart less that of the path's end. It includes the surface's relaxation afterwards, and no barrier to it was searched for.", "eV": {"r²SCAN+rVV10": 0.67, "HSE06-D3(BJ)": 0.6, "rev-vdW-DF2": 0.51, "RPBE": -0.13, "ωB97M-V": 0.65}, "agreement": "The slab's 4 methods with dispersion agree on the sign, and span 0.16 eV, or 24% of r²SCAN+rVV10's value. RPBE, without dispersion, has the opposite sign to r²SCAN+rVV10.", "zero_point_term_to_add_eV": {"r²SCAN+rVV10": -0.02}}, {"quantity": "reaction energy once the surface has settled", "definition": "The same equation's energy, with the surface after in the lowest form that a separate search found for the ligand on that atom. It was relaxed by DFT, at a cutoff of 570 eV throughout, and no path to it was calculated. This record's doubts don't cover that form. It counts from the lower form of the starting surface, and not from the path's own. In that form, 1 of the surface's own O has changed site. That state's energy includes this, on which the methods can differ much. Any moves count from a rebuilt surface, 0.21 eV below the prepared one in r²SCAN+rVV10, in which the Al atom has 4 F and 2 O as neighbours. An O and an F have also traded sites about 5 Å from that atom, which gives 0.05 eV of that gain.", "eV": {"r²SCAN+rVV10": -0.32, "rev-vdW-DF2": -0.23, "RPBE": -0.14, "HSE06-D3(BJ)": -0.36, "ωB97M-V": -0.34}, "agreement": "The slab's 4 methods with dispersion agree on the sign, and span 0.13 eV, or 41% of r²SCAN+rVV10's value. RPBE, without dispersion, has the same sign as r²SCAN+rVV10."}], "rate_constants": {"about": "log₁₀ of rates in s⁻¹ over one saddle at one site, by harmonic transition-state theory. Each takes its method's energies, and r²SCAN+rVV10's quantum vibrations of the atoms that the zero-point terms cover, with those under 50 cm⁻¹ raised to that. The spread is that of the methods with dispersion. It isn't the whole error, since tunnelling, other paths, anharmonic motion and the other atoms' entropy are left out. None is given where a barrier is too low for the theory, or from a molecule that the method binds by under 3kT. They haven't been checked against measurements, and aren't rates of growth or etching.", "tables": [{"of": "From the gas over saddle 1. It's for a free site and an ideal gas at 1 Torr, and holds while adsorbed molecules mostly desorb again. None is given where they would mostly fill the site. In RPBE another of the path's rises is larger, so there the step can be slower than this.", "rates": [{"celsius": 150, "log10_per_second": {"r²SCAN+rVV10": 2.2, "HSE06-D3(BJ)": null, "rev-vdW-DF2": 0.6, "RPBE": -8.6, "ωB97M-V": null}}, {"celsius": 250, "log10_per_second": {"r²SCAN+rVV10": 2.1, "HSE06-D3(BJ)": 2.1, "rev-vdW-DF2": 0.8, "RPBE": -6.6, "ωB97M-V": 2.6}, "spread_in_decades": 1.8}, {"celsius": 350, "log10_per_second": {"r²SCAN+rVV10": 2.0, "HSE06-D3(BJ)": 2.1, "rev-vdW-DF2": 1.0, "RPBE": -5.3, "ωB97M-V": 2.5}, "spread_in_decades": 1.5}]}, {"of": "From the adsorbed complex over saddle 1. The molecule can desorb instead, so this doesn't rank gases by how readily they react.", "rates": [{"celsius": 150, "log10_per_second": {"r²SCAN+rVV10": 2.3, "HSE06-D3(BJ)": 2.1, "rev-vdW-DF2": 3.3, "RPBE": null, "ωB97M-V": 2.7}, "spread_in_decades": 1.2}, {"celsius": 250, "log10_per_second": {"r²SCAN+rVV10": 4.6, "HSE06-D3(BJ)": 4.3, "rev-vdW-DF2": 5.3, "RPBE": null, "ωB97M-V": 4.9}, "spread_in_decades": 1.0}, {"celsius": 350, "log10_per_second": {"r²SCAN+rVV10": 6.1, "HSE06-D3(BJ)": 5.9, "rev-vdW-DF2": 6.7, "RPBE": null, "ωB97M-V": 6.3}, "spread_in_decades": 0.8}]}, {"of": "Backwards from the path's end over saddle 1. The molecule can desorb instead, so this doesn't rank gases by how readily they react.", "rates": [{"celsius": 150, "log10_per_second": {"r²SCAN+rVV10": 2.9, "HSE06-D3(BJ)": 2.8, "rev-vdW-DF2": 3.6, "RPBE": null, "ωB97M-V": 3.0}, "spread_in_decades": 0.8}, {"celsius": 250, "log10_per_second": {"r²SCAN+rVV10": 4.7, "HSE06-D3(BJ)": 4.7, "rev-vdW-DF2": 5.3, "RPBE": null, "ωB97M-V": 4.8}, "spread_in_decades": 0.6}, {"celsius": 350, "log10_per_second": {"r²SCAN+rVV10": 6.0, "HSE06-D3(BJ)": 5.9, "rev-vdW-DF2": 6.5, "RPBE": null, "ωB97M-V": 6.0}, "spread_in_decades": 0.6}]}]}, "notes": ["Where two minima follow each other on the path, the saddle between them wasn't located. They can differ in conformation or in bonding."], "states": {"about": "All of these are r²SCAN+rVV10's, unless a key names another method. An atom's number is its place in the cell, and a bonded neighbour is any atom within about 1.3 times the sum of the covalent radii, which at a saddle can be a mere contact. Energies count from the surface before the step, with any arriving gas far away. An imaginary wavenumber is from DFT's curvature along a direction that the optimiser's model gave, so its size is a lower limit. Stiff vibrations are the harmonic ones above 1300 cm⁻¹, of the atoms around the reacting bonds alone. A slab's gap and edges are those of the whole thin slab at its k-points, surface states and underside included, so they aren't the material's own. Where a molecule has no bound empty level, its LUMO is a state of its box. The dipole is the whole cell's, and is positive where its positive end is on top. A bond is called parted once it's over a fifth longer than at first, so its atoms can still be bonded neighbours.", "in_order": [{"state": "the surface before the step", "is": "a minimum", "lengths_Å": {"F57–Al1": 2.08}, "bonded_neighbours_Å": {"Al1": "F51 1.69, F59 1.93, F38 1.98, F57 2.08, O92 1.82, O83 1.91", "F57": "Al3 1.75, Al1 2.08"}, "bader_charges_e": {"Al1": 2.63, "F57": -0.89}, "gap_eV": {"r²SCAN+rVV10": 4.65, "HSE06-D3(BJ)": 5.74}, "band_edges_from_the_vacuum_eV": {"r²SCAN+rVV10": {"highest_filled": -7.95, "lowest_empty": -3.31}, "HSE06-D3(BJ)": {"highest_filled": -8.81, "lowest_empty": -3.07}}, "dipole_e_Å": -0.02}, {"state": "the arriving gas", "is": "a molecule of BCl₃", "lengths_Å": {"B109–Cl112": 1.74}, "bonded_neighbours_Å": {"B109": "Cl110 1.74, Cl111 1.74, Cl112 1.74", "Cl112": "B109 1.74"}, "bader_charges_e": {"B109": 2.12, "Cl112": -0.71}, "homo_lumo_gap_eV": {"r²SCAN+rVV10": 5.6, "HSE06-D3(BJ)": 6.52}}, {"state": "the adsorbed complex", "is": "a minimum off the path, the lowest that was found with the gas whole, which may lie at another site", "energy_eV": -1.1, "lengths_Å": {"B109–Cl112": 1.79, "B109–O104": 1.49, "Cl110–Al17": 2.28}, "bonded_neighbours_Å": {"Al17": "O81 1.81, O86 1.81, O91 1.86, O104 1.97, Cl110 2.28", "O104": "B109 1.49, Al35 1.90, Al17 1.97, Al3 2.03", "B109": "O104 1.49, Cl111 1.78, Cl112 1.79, Cl110 2.09", "Cl110": "B109 2.09, Al17 2.28", "Cl112": "B109 1.79"}, "bader_charges_e": {"Al17": 2.57, "O104": -1.72, "B109": 2.15, "Cl110": -0.7, "Cl112": -0.72, "sum over the atoms from the gas": 0.02}, "gap_eV": {"r²SCAN+rVV10": 4.73, "HSE06-D3(BJ)": 5.7}, "dipole_e_Å": -0.2, "other_bonds_since_the_reactants": "Al17–Cl110 and O104–B109 formed"}, {"state": "the path's start", "is": "a minimum", "energy_eV": -0.41, "lengths_Å": {"Cl112–Al1": 4.01, "B109–F57": 2.73, "B109–Cl112": 1.74, "F57–Al1": 2.07}}, {"state": "saddle 1", "is": "a saddle", "energy_eV": -0.11, "lengths_Å": {"Cl112–Al1": 3.1, "B109–F57": 1.84, "B109–Cl112": 1.79, "F57–Al1": 2.92}, "angles_deg": {"B109–Cl112–Al1": 100, "F57–Al1–Cl112": 54, "Cl112–B109–F57": 97, "Al1–F57–B109": 105}, "imaginary_wavenumber_per_cm": 118, "bonded_neighbours_Å": {"Al1": "F51 1.74, F38 1.89, F59 1.93, O83 1.82, O92 1.84", "F57": "Al3 1.71, B109 1.84", "B109": "Cl110 1.76, Cl111 1.79, Cl112 1.79, F57 1.84", "Cl112": "B109 1.79"}, "bader_charges_e": {"Al1": 2.62, "F57": -0.88, "B109": 2.15, "Cl112": -0.71}, "gap_eV": {"r²SCAN+rVV10": 4.55, "HSE06-D3(BJ)": 5.45}, "dipole_e_Å": -0.27}, {"state": "intermediate 1", "is": "a minimum", "energy_eV": -0.3, "lengths_Å": {"Cl112–Al1": 2.48, "B109–F57": 1.52, "B109–Cl112": 1.91, "F57–Al1": 3.29}, "other_bonds_since_the_reactants": "Al30–F51 formed"}, {"state": "intermediate 2", "is": "a minimum", "energy_eV": -0.28, "lengths_Å": {"Cl112–Al1": 2.8, "B109–F57": 1.44, "B109–Cl112": 2.07, "F57–Al1": 3.7}, "other_bonds_since_the_reactants": "Al3–Cl112 formed, and Al3–F57 parted"}, {"state": "saddle 2", "is": "a saddle", "energy_eV": -0.28, "lengths_Å": {"Cl112–Al1": 2.81, "B109–F57": 1.42, "B109–Cl112": 2.12, "F57–Al1": 3.73}, "angles_deg": {"B109–Cl112–Al1": 110, "F57–Al1–Cl112": 44, "Cl112–B109–F57": 92, "Al1–F57–B109": 93}, "imaginary_wavenumber_per_cm": 46, "bonded_neighbours_Å": {"Al1": "F51 1.70, F38 1.91, F59 1.95, O92 1.82, O83 1.83, Cl112 2.81", "F57": "B109 1.42, Al3 2.24", "B109": "F57 1.42, Cl110 1.76, Cl111 1.78, Cl112 2.12", "Cl112": "B109 2.12, Al3 2.38, Al1 2.81"}, "bader_charges_e": {"Al1": 2.62, "F57": -0.9, "B109": 2.18, "Cl112": -0.71}, "gap_eV": {"r²SCAN+rVV10": 4.73, "HSE06-D3(BJ)": 5.83}, "dipole_e_Å": -0.13, "other_bonds_since_the_reactants": "Al3–Cl112 formed, and Al3–F57 parted"}, {"state": "the path's end", "is": "a minimum", "energy_eV": -0.94, "lengths_Å": {"Cl112–Al1": 2.63, "B109–F57": 1.37, "B109–Cl112": 4.5, "F57–Al1": 5.78}, "bonded_neighbours_Å": {"Al1": "F51 1.71, F38 1.93, F59 1.96, O92 1.83, O83 1.86, Cl112 2.63", "F57": "B109 1.37, Al17 2.10", "B109": "F57 1.37, Cl111 1.71, Cl110 1.72", "Cl112": "Al3 2.20, Al1 2.63"}, "bader_charges_e": {"Al1": 2.62, "F57": -0.89, "B109": 2.27, "Cl112": -0.82}, "gap_eV": {"r²SCAN+rVV10": 4.7, "HSE06-D3(BJ)": 5.8}, "dipole_e_Å": 0.32, "other_bonds_since_the_reactants": "Al3–Cl112 and Al17–F57 formed, and Al3–F57 parted"}, {"state": "the surface after the step", "is": "a minimum", "lengths_Å": {"Cl112–Al1": 2.6}, "bonded_neighbours_Å": {"Al1": "F51 1.71, F38 1.93, F59 1.96, O92 1.83, O83 1.86, Cl112 2.60", "Cl112": "Al3 2.19, Al1 2.60"}, "bader_charges_e": {"Al1": 2.62, "Cl112": -0.82}, "gap_eV": {"r²SCAN+rVV10": 4.67, "HSE06-D3(BJ)": 5.76}, "band_edges_from_the_vacuum_eV": {"r²SCAN+rVV10": {"highest_filled": -8.01, "lowest_empty": -3.34}, "HSE06-D3(BJ)": {"highest_filled": -8.86, "lowest_empty": -3.1}}, "dipole_e_Å": -0.07, "other_bonds_since_the_reactants": "Al3–Cl112 formed"}, {"state": "the leaving gas", "is": "a molecule of BCl₂F", "lengths_Å": {"B109–F57": 1.31}, "stiff_vibrations_per_cm": [1323], "bonded_neighbours_Å": {"F57": "B109 1.31", "B109": "F57 1.31, Cl110 1.74, Cl111 1.74"}, "bader_charges_e": {"F57": -0.84, "B109": 2.27}, "homo_lumo_gap_eV": {"r²SCAN+rVV10": 6.59, "HSE06-D3(BJ)": 7.53}}]}, "structures": {"about": "Positions in Å of the reacting groups and the atoms that hold them, with the vacuum along +z. The minima and saddles are r²SCAN+rVV10's. The slab is periodic in its plane, so two bonded atoms may be printed a cell apart.", "the path's start": "Al1 8.32 4.41 13.27; Al3 8.19 7.26 13.66; Al17 9.30 9.73 13.35; F38 10.27 4.72 13.23; F51 8.60 2.90 13.99; F57 8.61 5.89 14.69; F59 6.53 4.72 13.93; O83 7.48 3.70 11.72; O92 8.25 5.95 12.30; B109 10.38 5.74 16.75; Cl110 9.24 6.35 17.91; Cl111 11.37 6.85 15.84; Cl112 10.60 4.03 16.55", "saddle 1": "Al1 8.35 4.26 13.14; Al3 8.22 7.38 13.65; Al17 9.28 9.82 13.28; F38 10.21 4.58 13.21; F51 8.53 2.63 13.71; F57 9.15 6.52 14.80; F59 6.69 4.77 13.98; O83 7.46 3.71 11.65; O92 8.29 5.94 12.40; B109 9.83 5.76 16.33; Cl110 9.26 6.86 17.58; Cl111 11.57 5.81 15.92; Cl112 9.01 4.18 16.16", "saddle 2": "Al1 8.33 4.29 13.17; Al3 8.24 7.34 13.69; Al17 9.27 9.79 13.30; F38 10.22 4.59 13.19; F51 8.53 2.76 13.89; F57 10.39 7.19 14.30; F59 6.56 4.70 13.88; O83 7.50 3.71 11.65; O92 8.31 5.96 12.44; B109 10.46 6.70 15.64; Cl110 10.40 7.96 16.86; Cl111 11.63 5.37 15.84; Cl112 8.53 5.83 15.51", "the path's end": "Al1 8.34 4.34 13.21; Al3 8.18 7.32 13.70; Al17 9.43 9.73 13.51; F38 10.25 4.58 13.11; F51 8.55 2.80 13.92; F57 10.71 9.26 15.11; F59 6.55 4.72 13.92; O83 7.49 3.70 11.69; O92 8.25 5.96 12.37; B109 11.03 9.72 16.36; Cl110 10.23 11.15 16.88; Cl111 12.07 8.73 17.29; Cl112 8.90 5.92 15.23"}, "notes_on_the_results": {"doubts": ["The path's start lies 0.70 eV above the adsorbed complex. No path up to it was converged, so a higher saddle may lie there.", "The barrier counts from a state in which one of the gas's ligands is also bonded to another metal atom than the reacting one, and so includes its release from there.", "In the adsorbed complex, from which the barrier counts, the gas is bonded to Al17 and O104 and not to the reacting site. In r²SCAN+rVV10 0.70 eV of that value is its move from there to the path's start."]}, "run_times": ["search for a molecule's low forms with the learned potential OrbMol-v2, 2 runs (4 atoms): 10 to 11 s each on 8 vCPUs (AMD EPYC).", "search for the step's paths with the learned potential PET-MAD and D3(BJ) (112 atoms): 6,762 s on 16 vCPUs (AMD EPYC).", "r²SCAN+rVV10 relaxation, with the learned potential PET-MAD choosing the steps, 27 runs (108 to 112 atoms): 41 to 326 s each on 16 vCPUs (AMD EPYC, AMD EPYC 9755, Intel Xeon, Intel Xeon 6975P-C).", "r²SCAN+rVV10 single point, with a search for lower electronic states, 33 runs (108 to 112 atoms): 47 to 262 s each on 16 vCPUs (AMD EPYC, AMD EPYC 9755, Intel Xeon, Intel Xeon 6975P-C).", "r²SCAN+rVV10 relaxation of a molecule in the DFT code, with the learned potential PET-MAD choosing the steps, 3 runs (4 atoms): 17 to 36 s each on 8 vCPUs (AMD EPYC, Intel Xeon).", "r²SCAN+rVV10 single point of a molecule in the DFT code, with a search for lower electronic states, 5 runs (4 atoms): 17 to 55 s each on 8 vCPUs (AMD EPYC, Intel Xeon).", "r²SCAN+rVV10 search for saddles and their ends in the DFT code, with the learned potential PET-MAD choosing the steps (112 atoms): 1,879 s on 16 vCPUs (Intel Xeon).", "rev-vdW-DF2 single point of a molecule in the DFT code, with a search for lower electronic states, 4 runs (4 atoms): 12 to 36 s each on 8 vCPUs (AMD EPYC).", "RPBE single point of a molecule in the DFT code, with a search for lower electronic states, 4 runs (4 atoms): 7 to 18 s each on 8 vCPUs (AMD EPYC).", "HSE06-D3(BJ) single point of a molecule in the DFT code, with a search for lower electronic states, 4 runs (4 atoms): 13 to 36 s each on 8 vCPUs (AMD EPYC).", "ωB97M-V single point of a molecule in the DFT code, with a search for lower electronic states, 4 runs (4 atoms): 33 to 93 s each on 8 vCPUs (AMD EPYC).", "rev-vdW-DF2 single point, with a search for lower electronic states, 5 runs (108 to 112 atoms): 49 to 81 s each on 16 vCPUs (AMD EPYC, AMD EPYC 9755, Intel Xeon, Intel Xeon 6975P-C).", "RPBE single point, with a search for lower electronic states, 5 runs (108 to 112 atoms): 20 to 40 s each on 16 vCPUs (AMD EPYC, AMD EPYC 9755, Intel Xeon 6975P-C).", "HSE06-D3(BJ) single point, with a search for lower electronic states, 2 runs (108 atoms): 182 to 215 s each on 16 vCPUs (AMD EPYC, Intel Xeon).", "ωB97M-V single point, with a search for lower electronic states, 2 runs (108 atoms): 413 to 894 s each on 16 vCPUs (AMD EPYC, Intel Xeon).", "rev-vdW-DF2 single points on 5 structures in the DFT code, with a search for lower electronic states (112 atoms): 308 s on 16 vCPUs (Intel Xeon).", "RPBE single points on 5 structures in the DFT code, with a search for lower electronic states (112 atoms): 510 s on 16 vCPUs (AMD EPYC).", "HSE06-D3(BJ) single points on 5 structures in the DFT code, with a search for lower electronic states (112 atoms): 58 s on one H100.", "ωB97M-V single points on 5 structures in the DFT code, with a search for lower electronic states (112 atoms): 109 s on one H100.", "r²SCAN+rVV10 force constants by finite differences in the DFT code, 7 runs (108 to 112 atoms): 404 to 1,365 s each on 16 vCPUs (AMD EPYC, Intel Xeon, Intel Xeon 6975P-C).", "r²SCAN+rVV10 force constants by finite differences in the DFT code, 2 runs (4 atoms): 57 to 60 s each on 8 vCPUs (AMD EPYC).", "search for bound states with the learned potential PET-MAD and D3(BJ), 2 runs (112 atoms): 328 to 389 s each on 16 vCPUs (AMD EPYC, AMD EPYC 9755).", "HSE06-D3(BJ) single point, with a search for lower electronic states, 3 runs (108 to 112 atoms): 13 to 15 s each on one H100.", "ωB97M-V single point, with a search for lower electronic states, 3 runs (108 to 112 atoms): 26 to 32 s each on one H100.", "search for low forms with the learned potential PET-MAD and D3(BJ), 5 runs (104 to 108 atoms): 659 to 4,035 s each on 16 vCPUs (AMD EPYC, Intel Xeon).", "search for low forms with the learned potential PET-MAD and D3(BJ) (108 atoms): 3,454 s on 32 vCPUs (AMD EPYC).", "r²SCAN+rVV10 relaxation of a molecule in the DFT code, with the learned potential OrbMol-v2 choosing the steps, 2 runs (4 atoms): 14 to 22 s each on 16 vCPUs (AMD EPYC)."]}